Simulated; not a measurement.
{"formula": "LaCoSb2", "space_group": "I4/mmm", "property": "electric field gradients and quadrupole couplings", "method": {"name": "r²SCAN", "program": "dft", "known_error": "In our tests on 74 crystals, none a known magnet or with a U, 83 quadrupole couplings lay typically 10% from the measured ones, but small ones can be far off, and in four salts with nearly degenerate d orbitals Fe's Mössbauer splittings were mostly 1.6 to 3 times too large."}, "notes": ["The gradients are for atoms at rest. Vzz is the tensor's principal value of largest size. A coupling is the size of eQVzz/h, for the isotope's tabulated quadrupole moment Q (Stone, IAEA, INDC(NDS)-0833, 2021). A site's number counts its element's sites in the structure's order.", "Spin–orbit coupling is left out, which can move the gradients at and beside Sb. In our tests it moved some heavy elements' by next to nothing, and Bi's in Bi₂Se₃ by over half.", "The remaining notes are on the crystal's structure and ground state.", "r²SCAN puts the magnetic metals Cr, Fe and Co too low in energy beside many of their compounds, so one that has been made can seem unstable, most of all where that element is among its competing phases.", "r²SCAN can give a metal moments that are too large, or that the real one lacks, and can choose the wrong order."], "caution": "Some of these results are doubtful; see the notes after them.", "values": {"sites": {"La": {"Vzz_1e21_V_per_m2": -1.5, "asymmetry": 0.38, "isotope": "139La", "quadrupole_coupling_size_MHz": 7.48, "highest_NQR_line_MHz": 1.58}, "Co": {"Vzz_1e21_V_per_m2": -2.26, "asymmetry": 0.81, "isotope": "59Co", "quadrupole_coupling_size_MHz": 23.0, "highest_NQR_line_MHz": 4.58}, "Sb1": {"Vzz_1e21_V_per_m2": -40.3, "asymmetry": 0.31, "Vzz_axis": "along c", "isotope": "121Sb", "quadrupole_coupling_size_MHz": 529, "highest_NQR_line_MHz": 156}, "Sb2": {"Vzz_1e21_V_per_m2": 3.44, "asymmetry": 0.16, "Vzz_axis": "along c", "isotope": "121Sb", "quadrupole_coupling_size_MHz": 45.1, "highest_NQR_line_MHz": 13.5}}}, "structure": {"cell": {"a": 4.437, "c": 20.13}, "sites": [["La", "4e", 0, 0, 0.1294], ["Co", "4d", 0, 0.5, 0.25], ["Sb", "4c", 0, 0.5, 0], ["Sb", "4e", 0, 0, 0.3135]], "relaxed_in": "r²SCAN", "starting_structure": "a calculated one from the Alexandria database"}, "ground_state": {"method": "r²SCAN", "program": "dft", "energy_above_hull_meV_per_atom": 95, "magnetic_order": "antiferromagnetic"}, "notes_on_the_results": {"notes": ["By Löwdin's projections, Sb1's p orbital along the axis of Vzz holds 1.40 electrons, and the two across it 1.01 each on average; Sb2's p orbital along the axis of Vzz holds 1.24 electrons, and the two across it 1.25 each on average. These counts move charge from anions to cations, so they compare only between sites with like neighbours, and to about 0.03 electron. In our tests such counts followed large changes of a gradient, but not always those of about 10%.", "At La and Co, a coarser mesh of k-points may change the gradient by up to a quarter, or by 0.04 × 10²¹ V/m² where it is small.", "The gradients are those of the magnetic state, whose order, uneven filling of the orbitals or slight distortion can give a site a gradient or an asymmetry that the structure's symmetry forbids. Where it makes a site's atoms differ, the largest is given. Vzz runs from +3.12 to +3.44 at Sb2 and from −1.50 to −0.86 at La. An NQR line leaves out the hyperfine field of that order, which would split it.", "Where the asymmetry is near 1, Vzz's sign and axis say little.", "The remaining notes are on the crystal's structure and ground state.", "Another structure of this formula, one from the Materials Project in space group P4/nmm, lies 5 meV per atom below the crystal.", "In its magnetic order, a distortion strains the crystal by up to 0.3% and shifts atoms by up to 0.04 Å, which is averaged out in the structure that is given."]}, "run_times": {"this_property": ["r²SCAN single point with electric field gradients, 2 runs (32 atoms, spin-polarised): 1.7 min (80 k-points) and 2.0 min (144 k-points) on 16 vCPUs (AMD EPYC).", "r²SCAN single point (32 atoms, 128 k-points, spin-polarised): 5.0 min on 16 vCPUs (Intel Xeon).", "Together these used 2.3 vCPU-hours."]}}